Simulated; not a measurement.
{"formula": "InGa2Te3", "space_group": "C2/m", "property": "point defect", "of": {"defect": "Ga vacancy", "site": ["Ga", "4i", 0.243, 0, 0.2928]}, "method": {"name": "HSE06 supercell at one k-point, with the atoms held where r²SCAN+rVV10 left them after a search in PBEsol, and corrected for its size", "program": "VASP 6.6.1, with our DFT code for the band gap and the permittivities, and pydefect 0.10.1 for the correction"}, "notes": ["Charges from +3 to −3 were calculated, in a supercell of 48 atoms whose images lie 10.9 Å apart. There, at one mean-value k-point, away from Γ, VASP relaxed 22 defect structures with PBEsol, and then, with r²SCAN+rVV10, the best at each charge that the defect held. A relaxation stops, often at its first step in the second functional, once it is predicted to gain under 4 meV more in the first or 8 meV in the second, and that gain is counted. One that runs out of steps may have up to 50 meV left. The size correction (after Kumagai and Oba) uses a static permittivity of 8.2 to 12.7 by axis. Of two sites it is on the one that is lowest at a charge of +1, by 0.40 eV in PBEsol. Its other charges were started only there, and on another site its levels may differ.", "Only the nearest neighbours are listed, so longer bonds may be left out.", "A shallow level's depth isn't the hybrid's own, since the model takes its mass and permittivity from the study in r²SCAN.", "The remaining notes are on the crystal's structure and ground state.", "The gap in r²SCAN+rVV10 is typically 20 to 30% too narrow, by our tests."], "caution": "Some of these results are doubtful; see the notes after them.", "structure": {"cell": {"a": 17.896, "b": 4.152, "c": 10.808, "beta": 105.94}, "sites": [["In", "4i", 0.1398, 0, 0.4216], ["Ga", "4i", 0.243, 0, 0.2928], ["Ga", "4i", 0.4387, 0, 0.9159], ["Te", "4i", 0.1509, 0, 0.0534], ["Te", "4i", 0.1604, 0, 0.6903], ["Te", "4i", 0.4665, 0, 0.6842]], "relaxed_in": "r²SCAN+rVV10", "starting_structure": "a calculated one, made by putting other elements into a structure from the Materials Project or the Crystallography Open Database and relaxing it with the learned potential PET-OMat"}, "values": {"host_band_gap_eV": 1.61, "stable_charges": [0, -1, -3], "further_charges_may_be_stable": true, "transition_levels": [{"charges": "0/-1", "above_valence_band_eV": 0.05, "below_conduction_band_eV": 1.56, "kind": "shallow acceptor"}, {"charges": "-1/-3", "above_valence_band_eV": 1.49, "below_conduction_band_eV": 0.13}]}, "ground_state": {"method": "r²SCAN+rVV10", "program": "our DFT code", "energy_above_hull_meV_per_atom": 18, "magnetic_order": "none"}, "notes_on_the_results": {"notes": ["VASP then ran HSE06 on six of the defect's structures and on the perfect cell, with the atoms held. Those are the states that were stable in r²SCAN or might become so, and the hybrid hasn't tested any other charge. The valence-band top is the perfect cell's highest level, moved by r²SCAN's step from its k-point to the true top, and the gap of 1.6 eV is HSE06's by our DFT code. These values leave out spin–orbit coupling, which narrows the ground state's gap by 0.06 eV.", "As the Fermi level rises through the gap, the defect's charge goes from 0 to −1, then −3. (0/−1) is shallow: no deeper state of its hole was found, and a hydrogen-like model with a calculated band mass of 0.47 free-electron masses binds it by roughly 0.054 eV. (−1/−3) lies 1.49 eV above the valence-band top and 0.13 eV below the conduction-band bottom. It takes more than one electron at once, but there the charge −2 lies 0.03 eV higher, so near that a negative U isn't shown. No positive state was found to be stable in the gap (though the crossing (+1/−1) lies only 0.01 eV inside the valence band).", "Counting from the valence-band top, the study from r²SCAN+rVV10's energies, in the same gap, has (0/−1) shallow, about 0.054 eV from the valence-band top by a hydrogen-like model; (−1/−2) at 1.42 eV; (−2/−3) at 1.44 eV.", "At a charge of −1, one In atom nearby moves 1.3 Å towards the site, and then has 6 Te at 3.02 to 3.14 Å. At a charge of −3, one In atom nearby moves 1.1 Å towards the site, and then has 6 Te at 3.19 to 3.72 Å, 2 In at 3.65 to 3.68 Å and 2 Ga at 3.88 Å.", "That near the conduction-band bottom, and at so high a charge, (−1/−3) may not lie in the gap at all, given the error of the correction for the cell's size.", "These further numbers aren't settled. Another state at a charge of 0 isn't counted, since some of the charge is in a band. If it is counted, then by HSE06's own states, at +1, 0, −1, −2 and −3, (0/−1) lies 0.09 eV above the valence-band top. The energy of so spread a hole depends on the cell. At its one k-point, the perfect crystal's highest filled level lies 0.23 eV below the valence-band top, and the hole gains up to 0.08 eV by exchange with itself.", "The study in r²SCAN has these doubts, which the hybrid hasn't tested. Two or more of the vacancy's holes can bond the anions around it in many ways, and the search began from few of those. In our tests on cations' vacancies a wider one lowered some states by over 1 eV, and changed the stable charges of 25 of 38, mostly by adding a positive one low in the gap. So at the charges that hold that many holes the energy may be too high, and a stable charge or a level may be missing or wrong."], "on_the_method": {"known_error": "This sort of defect wasn't checked systematically, but donors' levels deeper than 0.1 eV were 0.3 eV from measured ones on average, and anion vacancies' 0.5 eV."}}, "run_times": {"this_property": ["Our DFT code, r²SCAN single point, 2 runs (12 atoms): 10 s (24 k-points) and 35 s (120 k-points) on 4 vCPUs (Intel Xeon).", "Our DFT code, r²SCAN single point with band energies, 4 runs (12 atoms, 24 k-points): from 15 s (bands at 12 k-points) to 30 s (bands at 41 k-points) on 4 vCPUs (Intel Xeon), summing to 86 s.", "Our DFT code, HSE06 single point with band energies (12 atoms, 60 k-points, bands at 6 k-points): 4.6 min on 32 vCPUs (Intel Xeon).", "Our DFT code, r²SCAN single point with band energies (12 atoms, 60 k-points, bands at 4 k-points): 15 s on 4 vCPUs (Intel Xeon 6975P-C).", "Our DFT code, r²SCAN DFPT Γ-point phonons, permittivity and Born charges with their ground state (12 atoms, 60 k-points, further k-points of its own for the field's response): 2.4 min on 16 vCPUs (AMD EPYC).", "pydefect, finite-size charge corrections, 28 runs: 2 to 3 s each on 4 vCPUs, summing to 57 s.", "Its runs, timed or not, include those on the perfect crystal, and the semilocal search for the defect's structures."]}}